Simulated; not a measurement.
{"formula": "Fr3OsF7", "space_group": "P4/mbm", "property": "relaxed structure and formation energy", "method": {"name": "r²SCAN", "program": "dft", "known_error": "On oxides and halides in our tests, it missed measured formation enthalpies by 0.07 eV per atom and volumes by 1% on average."}, "notes": ["A learned potential took the relaxation's first steps, and DFT finished it. No distortion of lower symmetry was looked for, except any that an order of spins or orbitals brings, so the crystal may be unstable against one.", "The values with spin–orbit coupling rest on a further run, with no atom moved and the spins started along c. All the others leave it out.", "The hull is built from a list of measured and predicted phases of these elements, in the same method. Most of those were relaxed by a learned potential and then loosely by DFT, which in a few left the potential's cell as it was.", "A label such as Fr1 counts that element's sites, in the structure's order.", "The formation energy is relative to bcc Fr (a calculated form, as the solid has never been made), hcp Os and F₂ molecules.", "Our list of phases has no other structure of this formula, so none was compared.", "Nearly all the compounds of Fr from which the hull is built are copies of like elements' compounds, so a missing competing phase is likelier than usual.", "Francium has no stable isotope, so this crystal is radioactive.", "The magnetic orders were compared without spin–orbit coupling, which is strong on Os, and can change which is lowest.", "r²SCAN can choose the wrong magnetic order, or give one to a crystal that really has none."], "caution": "Some of these results are doubtful; see the notes after them.", "structure": {"cell": {"a": 8.658, "c": 6.419}, "sites": [["Fr", "2a", 0, 0, 0], ["Fr", "4h", 0.1897, 0.6897, 0.5], ["Os", "2d", 0, 0.5, 0], ["F", "2b", 0, 0, 0.5], ["F", "4g", 0.161, 0.661, 0], ["F", "8k", 0.3869, 0.8869, 0.212]], "relaxed_in": "r²SCAN", "before_relaxation": {"source": "a guess, made by putting other elements into another crystal's structure, with its cell estimated from like compounds, by learned potentials and a fit to DFT's volumes", "space_group": "P4/mbm", "cell": {"a": 8.633, "c": 6.368}, "sites": [["Fr", "2a", 0, 0, 0], ["Fr", "4h", 0.1902, 0.6902, 0.5], ["Os", "2d", 0, 0.5, 0], ["F", "2b", 0, 0, 0.5], ["F", "4g", 0.1628, 0.6628, 0], ["F", "8k", 0.3878, 0.8878, 0.2251]]}}, "values": {"formation_energy_eV_per_atom": -2.549, "energy_above_hull_meV_per_atom": 0, "band_gap_eV": 0.7, "gap_is_direct": false, "least_direct_gap_eV": 0.71, "density_g_per_cm3": 6.85, "volume_Å3_per_atom": 21.87, "magnetic_order": "ferromagnetic", "kind_of_order_is_decided_in_this_method": false, "net_moment_μB_per_formula_unit": 2.0, "formation_energy_with_spin_orbit_eV_per_atom": -2.555, "band_gap_with_spin_orbit_eV": 0.68, "dimensions_of_bonding": 3, "is_polar": false, "nearest_neighbours_Å": {"Os–F": 1.94, "Fr–F": 3.04}, "neighbours": {"Fr1": "6 F (2 at 3.21 and 4 at 3.25 Å) [FrF₆ octahedron; 8 more F at 3.75 Å]", "Fr2": "10 F at 3.04 to 3.28 Å", "Os": "6 F (4 at 1.94 and 2 at 1.97 Å) [OsF₆ octahedron]", "F1": "6 Fr (4 at 3.15 and 2 at 3.21 Å)", "F2": "1 Os at 1.97 Å and 4 Fr (2 at 3.23 and 2 at 3.25 Å)", "F3": "1 Os at 1.94 Å and 3 Fr (1 at 3.04 and 2 at 3.28 Å)"}, "shortest_distances_of_other_pairs_Å": {"Fr–Os": 3.96}, "lowest_mixture_of_other_formulas": [{"formula": "Fr2OsF6", "space_group": "P-3m1", "share_of_atoms": 0.818, "formation_energy_eV_per_atom": -2.498, "structure_is_by_analogy": true}, {"formula": "FrF", "space_group": "Fm-3m", "share_of_atoms": 0.182, "formation_energy_eV_per_atom": -2.761, "structure_is_by_analogy": true}], "energy_above_that_mixture_meV_per_atom": -3}, "notes_on_the_results": {"notes": ["Another state ties with parallel spins, which are shown by convention.", "The lowest orders that were compared lie within 1 meV per magnetic atom of each other, so in this method the crystal would order only below about 10 K, if at all, unless other pairs of spins couple more strongly.", "The relaxed crystal is itself among the listed phases, one built by analogy with a form of Cs₃OsF₇.", "The magnetic order is undecided, since the lowest states are too close to rank with confidence.", "The gap depends on the order: in r²SCAN and on the same k-points, another state, with opposed spins and no net moment, has a gap that is 0.06 eV wider.", "The band gap is indirect, from M to Γ. Both edges of the gap belong to the minority spin. The least direct gap within one spin lies at Γ.", "Without a U, the gap in r²SCAN of a compound with moments on an open d shell can be several times too narrow.", "By the formula's charges, its Os has four 5d electrons, and in an octahedron spin–orbit coupling usually leaves such an ion with no moment (J = 0). So the real crystal may well have no moments on Os, and no order of them. In our tests K₂OsBr₆ and Ba₂YIrO₆ kept their moments even with the coupling, though both are really non-magnetic (Warzanowski et al., doi:10.1103/PhysRevB.108.125120, 2023; and Hammerath et al., arXiv:1707.06027, 2017)."]}, "run_times": {"relaxation_and_ground_state": ["The learned potential PET-MAD, first guess at the structure, which DFT may not use (22 atoms): 11 s on 4 vCPUs (AMD EPYC).", "r²SCAN single point, 6 runs (22 atoms): from 41 s (24 k-points, light settings) to 91 s (24 k-points, spin-polarised) on 4 vCPUs (Intel Xeon), summing to 7.6 min.", "r²SCAN single point, 7 runs (spin-polarised): from 31 s (22 atoms, 72 k-points) to 2.1 min (44 atoms, 16 k-points, light settings) on 16 vCPUs (Intel Xeon), summing to 7.2 min.", "r²SCAN relaxation (22 atoms, 54 k-points, spin-polarised, 9 steps): 3.5 min on 16 vCPUs (Intel Xeon).", "r²SCAN single point with band energies, 3 runs (22 atoms, spin-polarised): from 22 s (24 k-points, bands at 13 k-points) to 95 s (72 k-points, bands at 55 k-points) on 16 vCPUs, summing to 2.7 min.", "r²SCAN+SOC single point with band energies (22 atoms, 24 k-points, bands at 13 k-points): 3.2 min on 16 vCPUs (Intel Xeon).", "Together these used 4.9 vCPU-hours."]}}